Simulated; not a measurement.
{"formula": "CrZn12", "space_group": "I4/mmm", "property": "orbital make-up of the electronic states", "method": {"name": "r²SCAN, with Löwdin's projections of the states", "program": "our DFT code", "known_error": "In our tests on 61 crystals, our DFT code and VASP agreed within 0.05 eV on a centre and 1 point on a share nine times in ten, but another choice of orbitals often changes a share by 10 to 60% of itself, and typically moves a centre by 0.1 eV, or by 0.3 for an early metal's d and 0.7 for a metal's p."}, "notes": ["Our DFT code projects the states on free atoms' orbitals, made orthogonal by Löwdin's method, and our own script averages over energy, so counts and shares are approximate.", "A shell's centre is the mean energy of the middle 80% of its filled states, over all its element's atoms, and its marks are the means around their 10% and 90% points. Its count includes its share of the bonds, so a formally empty shell has one too.", "In our tests against measurement (in arXiv:1505.05245 and arXiv:2007.11150), r²SCAN put the d states of Zn and Cd 1.6 to 3.2 eV too high.", "Energies are from the Fermi level, and states are counted down to −17 eV. A shell may have gaps between its marks, so its centre is a mean and needn't be a level. Weight in a distant band can pull a mark far out, and the centre too.", "Densities of states are of both spins, and are converged to about 5%, except beside narrow peaks and in dips. Those at the Fermi level are averaged over about 0.1 eV, so beside a steep edge they take in its tail.", "The remaining notes are on the crystal's structure and ground state.", "r²SCAN puts the magnetic metals Cr, Fe and Co too low in energy beside many of their compounds, so one that has been made can seem unstable, most of all where that element is among its competing phases.", "r²SCAN can give a metal moments that are too large, or that the real one lacks, and can choose the wrong order."], "caution": "Some of these results are doubtful; see the notes after them.", "structure": {"cell": {"a": 8.636, "c": 5.065}, "sites": [["Cr", "2a", 0, 0, 0], ["Zn", "8f", 0.25, 0.25, 0.25], ["Zn", "8i", 0.349, 0, 0], ["Zn", "8j", 0.2859, 0.5, 0]], "relaxed_in": "r²SCAN", "starting_structure": "a guess, made by putting other elements into another crystal's structure, and relaxing or resizing it with learned potentials"}, "values": {"filled_shells": {"Cr 3d": {"electrons_per_atom": 5.2, "centre_eV": -1.86, "lower_mark_eV": -3.5, "upper_mark_eV": -0.9}, "Zn 3d": {"electrons_per_atom": 10.0, "centre_eV": -8.13, "lower_mark_eV": -8.9, "upper_mark_eV": -7.5}}, "states_at_the_fermi_level_per_eV_per_atom": 0.21, "mean_states_per_eV_per_atom_in_ranges_from_the_fermi_level": {"−1.5 to 0 eV": 0.29, "−0.3 to 0 eV": 0.21, "0 to 0.3 eV": 0.25, "0 to 1.5 eV": 0.27}, "shares_at_the_fermi_level_percent": {"Cr 3d": 16, "Zn 3d": 2, "the rest": 82}, "states_at_the_fermi_level_per_eV_per_atom_of_its_element": {"Cr 3d": 0.44, "Zn 3d": 0.005}}, "ground_state": {"method": "r²SCAN", "program": "our DFT code", "energy_above_hull_meV_per_atom": 64, "magnetic_order": "ferromagnetic"}, "notes_on_the_results": {"notes": ["Within 1.5 eV of the Fermi level the density of states, per eV and atom and averaged over about 0.1 eV, is highest (0.45) at −1.35 eV. Within 1.5 eV of the Fermi level it is lowest (0.21) at −0.30 eV.", "The rest of the states lies in shells that aren't named, such as most elements' outer s, or in no orbital, as between the atoms. At the Fermi level it is so large that the named shells are a poor description. Most metals' empty p shells aren't projected on, so their neighbours' counts and shares take in part of that weight."]}, "run_times": {"this_property": ["Our DFT code, r²SCAN single point with density of states (13 atoms, 8×8×8 k-mesh, 15×15×15 k-mesh for the density of states, spin-polarised): 2.0 min on 16 vCPUs (Intel Xeon)."]}}